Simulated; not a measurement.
{"defect": "a dangling bond on Ge, backed by three O", "passivant": "F", "place": "3.6 Å into the amorphous GeO₂ from interface 2, Ge(001) under GeO₂", "stack": "GeO₂ on Ge(001)", "series": ["one dangling bond's passivants (at H104, a dangling bond on Ge, backed by three O) in a stack of GeO₂ on Ge(001), by the passivant", "F on the dangling bonds in a stack of GeO₂ on Ge(001)"], "model": "The clean cell has 193 atoms and is 11.4 × 11.4 Å in the plane. It repeats 18 Å of Ge and 11 Å of amorphous GeO₂, with no vacuum. In the plane the Ge has r²SCAN's lattice constant (a = 5.677 Å). The film is one small, fully bonded network of about 3.6 g/cm³, which stands in for the glass. The channel's atoms with one, two and three bonds to O number 4, 4 and 0 at interface 1, and 1, 4 and 3 at interface 2. The cell is one of 48 networks that were annealed by switching bonds under a model of springs, with six H atoms on chosen sorts of site. The learned potential PET-MAD relaxed the lowest, and r²SCAN chose among eight for a low energy, a clean gap, a small field in the channel and a usual density. The cell was aged until 47 anneals and pushes with PET-MAD proposed nothing that r²SCAN put 0.01 eV lower. r²SCAN then relaxed its atoms and its period. A real interface has many local structures, and this is only one.", "method": "Plane-wave PAW DFT in our DFT code, with waves that fade out about a cutoff of 510 eV and end at 561, the one k-point (¼, ¼, ¼) and 0.01 eV of Gaussian smearing. The meta-GGA r²SCAN and the screened hybrid HSE06 each relaxed all the atoms, at a fixed lattice. The learned potential PET-MAD, which knows no charge, relaxed 11 starts of the bare defect and 40 with the passivant, and proposed their forms. Rough neutral single points, and then the relaxed states' orbitals, suggested which charges could be stable with the Fermi level between about -1.6 and 1.9 eV on HSE06's scale below. No charge past ±4 was tried, nor past ±2 in a cell that differs from the clean one only by an O atom or an added H. r²SCAN relaxed the likeliest forms, and any that were built by rule, with the charge +1, 0 or −1 when bare and 0 with the passivant. In each charge that the passivated one held, it also relaxed any new form among the lowest two that another learned potential found from those forms and 32 or more distortions. For the passivated defect that search had two rounds, whose starts and forms are counted together, repeats included. The second had more and other distortions, and handed up to twice as many forms to r²SCAN. HSE06 relaxed the lowest of them, and further starts. Each charge's lowest state was then solved again with a free spin and a search for lower electronic states. A charge counts only if it stays at the defect, and its periodic images are removed by this study's own solution of Komsa and Pasquarello's model for layered dielectrics. The single points are only of the charges that HSE06 holds. So small a cell can't show a shallow level. A layer's band edges are calculated apart, in the same functional on a k-mesh, and lined up by the potential at its inner atoms. They are the bulk material's, and lack a thin layer's confinement, though a monolayer's are those of the lone sheet. A crystal's have r²SCAN's shift from spin–orbit coupling, which nothing else has, and a glass's lie in the tails of its bands. No energy has vibrations or temperature.", "known_errors": "Against 10 measured activation energies of H₂'s reaction with dangling bonds and of the H's loss, with zero-point terms, HSE06 was 0.35 eV off on average (16% of their size). That missed our marks, but beat predicting no change between like cases. The others' mean misses were: HISS 0.36 eV (17%), r²SCAN 0.39 eV (18%). At the Si and Ge of a channel, its barriers counted from H₂ in the gas were on average 0.33 eV too low (21%), and its energies to free an H atom 0.48 eV too high (18%). Some of the measured barriers count from H₂ dissolved in the oxide, which could move that first error by 0.1 eV (6%) either way. Those are all in Si, SiGe, SiC or SiO₂, and no other material's, passivant's or step's energy was checked. r²SCAN's anharmonic X–H stretches were on average 2.6% from 12 measured ones, some of them on free surfaces. That failed our check, as it did no better between like cases than predicting no change. Against 10 measured levels of dangling bonds at Si and SiC under SiO₂, HSE06 was 0.58 eV off on average (28% of the gap). That failed our check, as it did no better between like cases than predicting no change. On Si its +1/0 levels were on average 0.31 eV too low (28%), and its 0/−1 levels 0.13 eV too high (12%). On SiC those of a C adatom over a second-layer C, which may not be the measured centre, were 2.01 eV too high (62%). Against 46 measured levels of main-group defects in bulk crystals, placed in the middle of such stacks' channels, HSE06 gave a value for 43, and was 0.13 eV off on average (7% of the gap). That missed our marks, but beat predicting no change between like cases. Against 24 measured levels of transition metals placed likewise, HSE06 was 0.18 eV off on average (13% of the gap). That passed our check. Against 9 measured levels in insulators, which are less surely assigned, HSE06 gave a value for 7, and was 0.54 eV off on average (8% of the insulator's calculated gap), mostly too low. That missed our marks, but beat predicting no change between like cases. Against 36 measured valence offsets at insulators, HSE06 was 0.73 eV off on average (36% of their size), mostly too low. That missed our marks, but beat predicting no change between like cases. HSE06's isotropic hyperfine couplings were a median of 22% from 9 measured ones. That missed our marks, but beat predicting no change between like cases. This stack's HSE06 barrier for holes from Ge into amorphous GeO₂, as a mean over its interfaces, is 0.64 eV (16%) under the median of 3 laboratories' measurements, which span 0.9 eV. A 4×4 k-mesh moved r²SCAN's formation energies of seven defects by up to 0.03 eV (about 1%) in a stack on Si that is 12 Å wide, and a Si vacancy's by 0.18 eV (about 5%) in one of 11 Å. The search for forms had one round unless the method says two, and it can miss a lower one, above all in a glass. After one round, a harder search put some charge over 0.1 eV lower in r²SCAN in 18 of 70 random defects, by 0.55 eV on average (19% of those formation energies) and up to 1.3. After two, a third round did so in 8 of 50 others, by 0.47 eV on average (23% of those formation energies) and up to 1.0. A state with fewer than two unpaired electrons had our DFT code's light search for lower electronic states, and its standard one lowered none of 180 such states. In 139 defects, VASP's r²SCAN levels on the same structures differed by 0.02 eV on average (0.8% of the first layer's HSE06 gap). In 73 cases drawn at random, a wider search from another seed found a passivated form over 0.1 eV lower in r²SCAN for 21, by up to 3.44 eV (74% of its binding energy). In 69 cases, VASP's r²SCAN binding energy on the same structures differed by 0.03 eV on average (0.5%).", "notes": ["The stack was built round an H atom at this site, so a larger passivant may have less room than one that was there as the insulator grew.", "In each charge the search preferred forms in which the passivant stays as a cap on that atom. One with other bonds can be lower.", "The lone interstitial: In HSE06's charge −1 it brings the new bonds Ge110–F194 and Ge119–O193.", "Bare: In r²SCAN charge 0 lies 0.48 eV lower, by its relaxation alone, once the defect has moved to a site nearby, which isn't counted here.", "Bare: The defect may have further levels in its own layer's wider gap, since a charge whose orbital lies in the bands of Ge can't be kept on it here.", "With the passivant: No other charge was run, as no form had an orbital at the defect that could take one in that range. This cell can't show a shallow level.", "With the passivant: The defect may have further levels in its own layer's wider gap, since a charge whose orbital lies in the bands of Ge can't be kept on it here.", "Bare: In a separate study of the same states, a cell of twice the area moved HSE06's level +1/0 by +0.18 eV (27% of the gap). So the levels aren't converged to better than that."], "conventions": "Edges, levels and orbitals count from each functional's own valence edge of Ge, where that layer comes nearest to the bare defect, though a lone interstitial inside that layer counts from the edge at its own place. A built-in field makes that edge vary with depth, which moves any energy that changes the charge. A binding energy is what it takes to remove the passivant, and a reaction energy is negative where passivation gives energy off. An energy at an edge or at mid-gap has the Fermi level there in Ge, and each defect in its lowest held charge. Atoms keep their numbers in the clean stack, added ones follow those, and z runs across the layers. Each near atom is at its periodic image nearest the defect, so a bond may cross the cell's edge. An IAO charge is an atom's charge in our DFT code's intrinsic atomic orbitals.", "band_edges_eV": {"HSE06": {"Ge": {"valence": 0.0, "conduction": 0.67}, "amorphous GeO₂": {"valence": -3.28, "conduction": 1.91}}, "HISS": {"Ge": {"valence": 0.0, "conduction": 0.93}, "amorphous GeO₂": {"valence": -3.77, "conduction": 2.52}}, "TASK": {"Ge": {"valence": 0.0, "conduction": 0.73}, "amorphous GeO₂": {"valence": -2.87, "conduction": 2.36}}, "r²SCAN": {"Ge": {"valence": 0.0, "conduction": 0.26}, "amorphous GeO₂": {"valence": -2.59, "conduction": 1.35}}, "G₀W₀ from HSE06, in the bulk crystal, on HSE06's scale, with no like correction to the defect's levels": {"known_error": "G₀W₀'s edges aren't shown to be better than the hybrids'.", "Ge": {"valence": -0.51, "conduction": 0.27}}}, "binding_energy_eV": {"against a free F atom": {"with both in charge 0": {"HSE06": 5.14, "HISS": 5.35, "r²SCAN": 5.23}, "at the valence edge": {"HSE06": 5.1, "HISS": 5.22, "r²SCAN": 5.23}, "at mid-gap": {"HSE06": 5.14, "HISS": 5.35, "r²SCAN": 5.23}, "at the conduction edge": {"HSE06": 5.08, "HISS": 5.31, "r²SCAN": 5.23}}, "against interstitial F, as found at one place 4.5 Å into the amorphous GeO₂": {"at the valence edge, where HSE06 gives that the charge −1": {"HSE06": 2.47, "r²SCAN": 2.07}, "at mid-gap, where HSE06 gives that the charge −1": {"HSE06": 2.17, "r²SCAN": 1.94}, "at the conduction edge, where HSE06 gives that the charge −1": {"HSE06": 1.78, "r²SCAN": 1.81}}}, "reaction_energy_at_mid-gap_eV": {"exchanging atoms with F₂ molecules": {"HSE06": -4.36, "HISS": -4.7, "r²SCAN": -4.37}, "from HF, giving off 1/2 H₂": {"HSE06": -1.46, "HISS": -1.66, "r²SCAN": -1.56}}, "effect on the gap of Ge": {"bare, it has a deep level in the gap; with the passivant, it is neutral across the gap": ["HSE06", "HISS"], "bare, it is neutral across the gap; with the passivant, it is neutral across the gap": ["r²SCAN"]}, "lowest_held_charges_as_the_Fermi_level_rises_through_that_gap": {"bare": {"HSE06": ["+1", "0", "−1"], "HISS": ["+1", "0", "−1"], "TASK": ["0", "−1"], "r²SCAN": ["0"]}, "passivated": {"HSE06": ["0"], "HISS": ["0"], "r²SCAN": ["0"]}}, "charge_transition_levels_eV": {"bare": {"0/−1": {"HSE06": 0.61, "HISS": 0.89, "TASK": 0.47, "r²SCAN": 0.34}}, "passivated": "No deep level was found."}, "agreement_of_the_functionals": {"spread_of_the_binding_energy_at_mid-gap": "0.21 eV, or 4% of HSE06's binding energy", "all_give_the_reaction_with_the_elements_one_sign": true, "all_give_one_effect_on_the_gap": false}, "bare_at_mid-gap_in_HSE06": [{"charge": "0", "net_spin_moment_mu_B": 1, "atoms": [{"atom": "Ge103", "bonds_angstrom": {"O177": 1.748, "O152": 1.766, "O142": 1.787}, "bond_angles_degrees": [100.3, 104.2, 108.4], "iao_charge": 1.24, "iao_charge_in_the_clean_stack": 1.39}], "largest_move_of_a_host_atom_angstrom": {"within 5 Å": 0.06, "beyond": 0.04}, "hirshfeld_spins": {"Ge103": 0.56, "O177": 0.12, "O152": 0.12, "O142": 0.12}, "hyperfine_couplings_MHz": [{"atom": "Ge103", "isotope": "Ge-73", "isotropic": -560.3, "principal_values": [-604.4, -538.3, -538.2]}, {"atom": "O177", "isotope": "O-17", "isotropic": -42.4, "principal_values": [-87.7, -20.4, -18.9]}, {"atom": "O152", "isotope": "O-17", "isotropic": -35.2, "principal_values": [-79.9, -13.6, -12.3]}, {"atom": "O142", "isotope": "O-17", "isotropic": -27.5, "principal_values": [-71.5, -6.0, -4.9]}], "localised_orbitals": [{"eV": -1.38, "spin": "up", "filling": 1.0, "share_on_the_near_atoms": 0.79, "largest_shares": {"Ge103": 0.41, "O177": 0.11, "O152": 0.11, "O142": 0.1}}, {"eV": 1.16, "spin": "down", "filling": 0.0, "share_on_the_near_atoms": 0.74, "largest_shares": {"Ge103": 0.4, "O177": 0.09, "O152": 0.09, "O142": 0.09}}], "included_correction_for_periodic_images_eV": 0.0}], "passivated_in_HSE06": [{"charge": "0", "net_spin_moment_mu_B": 0, "atoms": [{"atom": "F194", "bonds_angstrom": {"Ge103": 1.708}, "iao_charge": -0.52}, {"atom": "Ge103", "bonds_angstrom": {"O177": 1.707, "F194": 1.708, "O152": 1.725, "O142": 1.741}, "bond_angles_degrees": [107.4, 107.6, 108.2, 109.3, 110.1, 114.0], "iao_charge": 1.74, "iao_charge_in_the_clean_stack": 1.39}], "new_bonds_angstrom": {"Ge103–F194": 1.71}, "largest_move_of_a_host_atom_angstrom": {"within 5 Å": 0.28, "beyond": 0.07}, "included_correction_for_periodic_images_eV": 0.0, "near_atoms_angstrom": {"F194": [-0.01, 0.74, 0.43], "Ge103": [0.01, -0.74, -0.43], "O152": [0.64, -0.4, -2.0], "O177": [0.91, -1.89, 0.44], "O142": [-1.63, -1.27, -0.64], "Ge108": [-2.96, -0.13, -0.53], "Ge114": [1.76, 0.81, -2.53], "O157": [-2.55, 1.28, -1.44], "O159": [-3.1, 0.4, 1.12], "Ge130": [1.98, -2.11, 1.78], "O149": [0.89, 2.83, 1.74], "O189": [3.13, 0.76, -1.46], "O138": [1.13, 2.43, -2.61], "O160": [-0.94, 1.43, 3.42], "O191": [-0.86, -3.98, 0.85], "Ge100": [-0.2, 2.99, 3.09], "O140": [2.77, 3.32, -0.26], "O166": [0.85, -4.07, -1.57], "Ge116": [1.7, 4.09, 0.86]}}], "run_times": ["r²SCAN relaxation in our DFT code, 9 runs (192 to 193 atoms): 119 to 843 s each on 16 vCPUs (AMD EPYC, Intel Xeon).", "search of the defect's forms with the learned potential PET-MAD, 5 runs (192 to 194 atoms): 148 to 443 s each on 16 vCPUs (AMD EPYC, Intel Xeon).", "r²SCAN single point with a search for lower states in our DFT code, 4 runs (192 to 193 atoms): 159 to 1,080 s each on 16 vCPUs (AMD EPYC, Intel Xeon).", "r²SCAN rough single points on the proposed forms in our DFT code, 9 runs (192 to 194 atoms): 42 to 301 s each on 16 vCPUs (AMD EPYC, AMD EPYC 9755, Intel Xeon, Intel Xeon 6975P-C).", "HSE06 relaxation in our DFT code (193 atoms): 317 s on 32 vCPUs (AMD EPYC).", "HSE06 single point with a search for lower states in our DFT code, 4 runs (192 to 193 atoms): 40 to 102 s each on one H200.", "HSE06 relaxation in our DFT code, 3 runs (192 atoms): 18 to 28 s each on one H200.", "HISS single point with a search for lower states in our DFT code, 4 runs (192 to 193 atoms): 60 to 116 s each on one H200.", "TASK single point with a search for lower states in our DFT code, 4 runs (192 to 193 atoms): 150 to 849 s each on 16 vCPUs (AMD EPYC).", "r²SCAN relaxation in our DFT code, 13 runs (193 to 194 atoms): 13 to 25 s each on one H100.", "relaxations with a learned potential, and not DFT, 4 runs (193 to 194 atoms): 4 to 12 s each on one shared H100.", "r²SCAN single point with a search for lower states in our DFT code, 3 runs (193 to 194 atoms): 13 s each on one H100.", "HSE06 relaxation in our DFT code, 3 runs (193 to 194 atoms): 18 to 19 s each on one H100.", "HSE06 single point with a search for lower states in our DFT code, 2 runs (193 to 194 atoms): 43 to 44 s each on one H100.", "HISS single point with a search for lower states in our DFT code (193 atoms): 58 s on one H100."]}